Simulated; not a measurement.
{"formula": "HfFeAl", "space_group": "Amm2", "property": "magnetic ground state among collinear orders", "method": {"name": "r²SCAN", "program": "dft", "known_error": "On metals of V to Ni other than oxides and halides in our tests, it told rightly whether a magnet has a net moment or is an antiferromagnet in 82 of 96, made strong magnets' net moments 14% too large on average, and gave moments to 13 of 22 that have no magnetic order. Its competing phases and elements may have used any of our builds. Put on one zero, their energies agreed within 0.13 meV per atom in nine of ten, but about one magnetic run in fifty ended in another state."}, "notes": ["The moments are spins alone, and a site's is that within a sphere whose radius is about 0.4 of its atom's shortest bond.", "A label such as Hf1 counts that element's sites, in the structure's order.", "The values with spin–orbit coupling rest on a further run, with no atom moved and the spins started along c. All the others leave it out.", "r²SCAN puts the magnetic metals Cr, Fe and Co too low in energy beside many of their compounds, so one that has been made can seem unstable, most of all where that element is among its competing phases.", "Plain r²SCAN's moments in the antiferromagnetic metals that we tested were about right where the measured ones are large, but 1 to 2 μB too high where those are about 2 μB or less. Plain r²SCAN also gives moments, small or large, to many metals that have no magnetic order."], "caution": "Some of these results are doubtful; see the notes after them.", "values": {"magnetic_order": "antiferromagnetic", "kind_of_order_is_decided_in_this_method": false, "net_moment_μB_per_formula_unit": 0.0, "site_moments_μB": {"Hf1": [0.46, -0.46, 0.41, -0.41], "Hf2": [0.32, -0.32, 0.14, -0.14], "Fe1": [2.42, -2.42], "Fe2": [2.34, -2.34], "Fe3": [2.31, -2.31], "Al1": [0.03, -0.03]}, "with_spin_orbit": {"sizes_of_spin_moments_μB": {"Hf": {"from": 0.14, "to": 0.46}, "Fe": {"from": 2.3, "to": 2.41}}}, "without_it_on_the_same_k_points": {"sizes_of_spin_moments_μB": {"Hf": {"from": 0.14, "to": 0.46}, "Fe": {"from": 2.31, "to": 2.42}}}, "list_of_orders": [{"order": "the ground state's order (spins opposed in none of the Fe1–Fe3 pairs at 2.44 Å, none at 2.64 Å, half of the Fe2–Fe3 pairs at 4.44 Å and half of the Fe1–Fe2 pairs at 5.12 Å)", "energy_meV_per_magnetic_atom": -7.9}, {"order": "spins opposed in none of the Fe1–Fe3 pairs at 2.44 Å, none at 2.64 Å, all of the Fe2–Fe3 pairs at 4.44 Å and all of the Fe1–Fe2 pairs at 5.12 Å", "energy_meV_per_magnetic_atom": -4.8}, {"order": "parallel spins", "energy_meV_per_magnetic_atom": 0}, {"order": "spins opposed in all of the Fe1–Fe3 pairs at 2.44 Å, none at 2.64 Å, none of the Fe2–Fe3 pairs at 4.44 Å and none of the Fe1–Fe2 pairs at 5.12 Å", "energy_meV_per_magnetic_atom": 194}]}, "structure": {"cell": {"a": 8.354, "b": 5.115, "c": 8.792}, "sites": [["Hf", "4c", 0.1792, 0, 0], ["Hf", "4c", 0.3051, 0, 0.3346], ["Fe", "2a", 0, 0, 0.4987], ["Fe", "2b", 0.5, 0, 0.8356], ["Fe", "4d", 0, 0.2392, 0.2571], ["Al", "4c", 0.2406, 0, 0.6745], ["Al", "4e", 0.5, 0.2447, 0.08]], "relaxed_in": "r²SCAN", "starting_structure": "a calculated one from the Materials Project"}, "ground_state": {"method": "r²SCAN", "program": "dft", "energy_above_hull_meV_per_atom": 9}, "notes_on_the_results": {"notes": ["By their coarse meshes of k-points, the list's energies can be several meV off.", "Learned potentials relaxed some other structures of this formula and put them higher, and DFT didn't calculate them, so one may still be lower.", "The magnetic order is undecided, since the lowest states are too close to rank with confidence. One of them has a net moment of 0.6 μB per formula unit, and the values are for another. Spins are parallel out to 4.41 Å, and opposed in half of the Fe2–Fe3 pairs at 4.44 Å and in none of the Fe1–Fe1 pairs at 5.09 Å. The spins form (100) layers 4.2 Å apart, two up and two down.", "This is the lowest state found from 25 collinear starts. The list's distances and energies, per Fe, are from rougher runs with fewer k-points, on the structure relaxed from parallel spins. With the two compared states relaxed and with the full k-points, this state lies 8.2 meV per Fe below parallel spins. The list leaves out further states, from +87 up.", "In its magnetic order, a distortion shifts atoms by up to 0.01 Å, which is averaged out in the structure that is given."]}}